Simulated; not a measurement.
{"formula": "TaCrSi", "space_group": "P-62m", "property": "surface energy and work function", "of": {"face": "(1 1 -2 0)", "terminations": ["Cr, with 2 Ta at 0.35 Å beneath it as cut", "2 Cr, with 3 Si at 0.84 Å beneath it as cut"]}, "method": {"name": "r²SCAN on a slab", "program": "dft", "known_error": "In our r²SCAN tests, work functions were 0.2 eV too low on average and up to 0.7 (37 faces of 16 crystals), and five elements' mean surface energies within 21% of measurement; compounds' are untested."}, "notes": ["The slab has no spin, so any moment that Cr would take up at the face is left out.", "The surface stress is rough: in our test on one face of a metal, it went from 0.8 to 1.9 N/m with the mesh and the thickness.", "The cut breaks 26.7 Ta–Cr (2.79 to 2.85 Å), 13.4 Ta–Si (2.59 to 2.66 Å) and 10.7 Cr–Si (2.50 Å) bonds per nm², for the two new faces together.", "The slab's two sides differ, so its energy and stress are their means, and any pair of numbers is in the order of the terminations.", "The slab is bare and stoichiometric. A learned potential (PET-OMat) chose its cut and starting positions, from which r²SCAN relaxed it, with its middle held. A reconstruction may have been missed, and no other thickness was tried.", "The values leave out spin–orbit coupling.", "The remaining notes are on the crystal's structure and ground state.", "r²SCAN puts the magnetic metals Cr, Fe and Co too low in energy beside many of their compounds, so one that has been made can seem unstable, most of all where that element is among its competing phases."], "caution": "The crystal's structure or ground state is in some doubt; see the notes after the results.", "values": {"mean_surface_energy_J_per_m2": 3.23, "work_function_eV": [4.26, 3.91], "mean_tensile_surface_stress_averaged_over_directions_N_per_m": 0.5, "outer_atoms_move_out_from_slab_middle_A": [{"Cr": -0.11}, {"Cr": -0.26}]}, "structure": {"cell": {"a": 6.607, "c": 3.27}, "sites": [["Ta", "3f", 0.4031, 0, 0], ["Cr", "3g", 0.7447, 0, 0.5], ["Si", "1a", 0, 0, 0], ["Si", "2d", "1/3", "2/3", 0.5]], "relaxed_in": "r²SCAN", "starting_structure": "a calculated one from the Open Quantum Materials Database", "slab": {"atoms": 36, "thickness_A": 13.2, "surface_cell": {"a": 3.27, "b": 11.44, "gamma": 90.0}}}, "ground_state": {"method": "r²SCAN", "program": "dft", "energy_above_hull_meV_per_atom": 11, "magnetic_order": "none"}, "notes_on_the_results": {"notes": ["The remaining notes are on the crystal's structure and ground state.", "The crystal lies 11 meV per atom above another structure of this formula, one from our own calculations in space group Pnma."]}, "run_times": {"this_property": ["The learned potential PET-OMat, first guess at the structure, which DFT may not use (9 atoms): 8 s on 4 vCPUs (AMD EPYC).", "The learned potential PET-OMat, screening and relaxations of candidate slabs, 3 runs (at most 112 atoms): from 67 s (1 face) to 2.4 min (9 faces) on 16 vCPUs (Intel Xeon), summing to 4.7 min.", "r²SCAN relaxation in a fixed cell, 3 runs (cell with vacuum): from 31 s (27 atoms, 72 k-points, 6 steps) to 65 s (36 atoms, 48 k-points, 6 steps) on 16 vCPUs, summing to 2.3 min.", "r²SCAN single point, 3 runs (cell with vacuum): from 24 s (36 atoms, 85 k-points) to 38 s (45 atoms, 64 k-points) on 16 vCPUs (AMD EPYC), summing to 90 s.", "r²SCAN single point, 3 runs (9 atoms): from 61 s (1,700 k-points) to 2.7 min (1,792 k-points) on 4 vCPUs (Intel Xeon), summing to 5.5 min.", "Together these used 2.7 vCPU-hours.", "These runs were for 3 cuts of its faces together."]}}